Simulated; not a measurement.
{"formula": "Zr6CON", "space_group": "P4_2nm", "property": "optical response and colour of a metal", "method": {"name": "r²SCAN", "program": "dft", "known_error": "In our tests on 21 metals, its reflectance near 633 nm missed the measured one by 4 percentage points in the median, but by 19 to 28 in copper, TiN and AuAl₂, and in an earlier test by 38 in VN."}, "notes": ["The spectrum is that of independent particles, without local fields or spin–orbit coupling. The free electrons' damping isn't calculated, but taken as 0.1 eV. The transitions between bands are smeared by 0.1 eV, and their lifetimes, which would smooth peaks and dips, are left out.", "A reflectance is a flat surface's at normal incidence, and the colour is that of its mirror reflection in daylight. They and ε are means over polarisations. The film is free-standing and has that mean ε, and the sunlight is AM1.5G. The sphere is far smaller than the wavelength, and a value for a range is a mean over photon energy.", "The lowest plasmon is taken as the first energy at which ε₁ rises through zero with an ε₂ under 2, or under 5 if that zero is sharp. The strongest peak of energy loss can lie far higher. Over 8 eV ε₁ often grazes zero, so the plasmon can be many eV wide, and another zero could have counted. Its energy hasn't been tested against measurement."], "values": {"unscreened_plasma_energy_of_free_electrons_eV": 3.22, "least_unscreened_plasma_energy_over_polarisations_eV": 2.55, "polarisation_of_plasmon_and_onset": "along c", "lowest_plasmon_eV": 16.1, "interband_onset_eV": null, "reflectance_percent": {"450 nm": 41, "550 nm": 43, "633 nm": 44, "650 nm": 45}, "permittivity_at_633_nm": {"ε1": 2.5, "ε2": 14}, "interband_ε2": {"0.5 eV": 38, "0.75 eV": 31, "1 eV": 28, "1.25 eV": 22, "1.5 eV": 18, "2 eV": 13, "3 eV": 14, "5 eV": 8.1}, "colour_CIELAB": {"L*": 71, "a*": 1, "b*": 1, "C*": 1}, "sunlight_absorbed_by_an_opaque_piece_percent": 49, "daylight_through_a_10_nm_film_percent": 33, "width_of_hyperbolic_range_eV": 0.0, "absorption_of_a_small_sphere_in_water_um2_per_um3": {"400 to 700 nm": 16, "700 to 1350 nm": 7.3}, "mean_interband_ε2_from_800_to_2500_nm": 26}, "structure": {"cell": {"a": 5.437, "c": 9.981}, "sites": [["Zr", "4c", 0.2022, 0.2022, 0], ["Zr", "4c", 0.205, 0.205, 0.3303], ["Zr", "4c", 0.2059, 0.2059, 0.664], ["C", "2a", 0, 0, 0.8312], ["O", "2a", 0, 0, 0.4986], ["N", "2a", 0, 0, 0.1645]], "relaxed_in": "r²SCAN", "starting_structure": "a calculated one from the Alexandria database"}, "ground_state": {"method": "r²SCAN", "program": "dft", "energy_above_hull_meV_per_atom": 31, "magnetic_order": "none"}, "notes_on_the_results": {"notes": ["The free electrons' plasma energy is 3.22 eV (2.5 across c and 4.3 along c). The plasmon is given for light polarised along c, where the crystal conducts best. That polarisation's ε₁ first rises through zero at 1.74 eV, but with an ε₂ of 11 that is too damped to count as a plasmon. The lowest zero that is sharp, or has little loss, is the plasmon at 16.10 eV.", "For light polarised along c, the ε₂ of the transitions between bands is already over 1 at 0.3 eV, the lowest energy that is looked at, so no onset is given. A clear window, in which it stays under 1 just above the plasmon, is looked for only where the plasmon lies under 5 eV.", "At 633 nm, depending on the polarisation, it reflects 47% across c and 39% along c, a contrast of 8 points.", "The absorption of a small sphere of it in water has no strong, clear peak between 0.5 and 5 eV, but rises to 48 μm² per μm³ by 5 eV. The sphere's plasmon needs ε₁ near −3.5 and a small ε₂.", "From 0.53 eV to 1.73 eV, ε₁ is negative for one polarisation and positive for another, and that is the widest of several such stretches. But to count as hyperbolic it has to be larger in size than ε₂ in both, and no such range is 0.05 eV wide. Within that stretch it comes nearest at 0.77 eV, where ε is 9.1 + 36i across c and −28 + 27i along c."]}, "run_times": {"this_property": ["r²SCAN single point with independent-particle optics (18 atoms, 192 k-points, 48-point k-mesh for the optics, 236 bands, k·p interpolation between the k-points): 2.6 min on 4 vCPUs (AMD EPYC)."]}}